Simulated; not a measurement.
{"property": "capture of carriers at a defect's level", "host": "zinc-blende GaSb", "formula": "GaSb", "space_group": "F-43m", "defect": "Sb on a site of Ga", "symbol": "Sb_Ga", "level": "(+1/0)", "series": ["Capture at the levels of Sb_Ga in zinc-blende GaSb", "Capture at the (+1/0) level of Sb_Ga in zinc-blende GaSb, alone and with a neighbouring defect", "Capture at the (+1/0) level of defects on a site of Ga in zinc-blende GaSb", "Capture at the (+1/0) level of Sb on a cation's site, in several hosts"], "method": "Every value is calculated by DFT, and not measured, in our plane-wave PAW DFT code. Each is under its method's name: the screened hybrid HSE06; DD-r²SCAN, which is r²SCAN with a share of 1/ε∞ = 0.072 of unscreened exact exchange; the middle-range hybrid HISS; or plain r²SCAN, whose gap is too narrow. The cell has 216 sites, on r²SCAN's lattice, with one mean-value k-point and smooth cutoffs centred on 300 eV (HSE06 and HISS) and 360 eV (DD-r²SCAN and r²SCAN). The defect's runs and the band edges take large frozen cores for Sb. Each charge's start came from a search of many sites, shapes and spins in r²SCAN and HSE06. HSE06 relaxed those starts. To find two states that a downhill path joins, one charge's structure is then given the other charge and relaxed. Each method relaxed both states at those spins, and followed each along the line through the minima, with closed shells kept unpolarised. Lower electronic states were searched for at both minima's structures, and not at the other points. The points take a looser SCF tolerance than the default, which moved a test's energy by under 0.2 meV. Where the carrier leaves its orbital on the defect, the difference of the two curves is extended as a straight line. Levels have Kumagai and Oba's correction (Phys. Rev. B 89, 195205), and count from that method's own band edges. The ions beyond the cell are added, as a second vibration that a point charge displaces, to the relaxation energies, Huang–Rhys factors, light, barriers and cross-sections. Cross-sections follow Alkauskas, Yan and Van de Walle (Phys. Rev. B 90, 075202), on each method's anharmonic curves. All take HSE06's electron–phonon coupling with the bands within 26 meV of the edge, uncorrected for the cell's charge, and a point charge's Sommerfeld factor at HSE06's harmonic mean mass. That analysis is by our own code. There is no spin–orbit coupling, dispersion term, vibrational entropy or narrowing of the gap by vibrations.", "lab_check": {"result": "This kind missed most of the marks that were set before it was compared with measurements. Only its levels passed. The figures are HSE06's, mostly for Si, Ge and GaN, and no gate oxide or silicon nitride was checked.", "levels": "Passed in HSE06 and DD-r²SCAN, and missed in the other two. 55 of 57 were found, and missed by 0.13 eV on average (10% of the gap), and by up to 0.67. DD-r²SCAN's missed by 0.13, HISS's by 0.18 and r²SCAN's by 0.28. Differences within a host missed by 0.14 eV, which is 90% of their mean size, though those over 0.2 eV had the right sign in 93% of pairs. The only three in oxides (Ga₂O₃ and ZnO) were all about 0.4 eV too shallow (34 to 71% of their depth). HSE06's gaps of GaN and AlN are 8% too narrow, and the other hybrids' 5 to 16% too wide. Oxides' gaps may be further off.", "relaxation_energies": "Missed. 20 were too large by 0.17 eV on average (53% of the measured mean), as an offset and not a factor, and the other hybrids' were larger still. In GaN about 0.07 eV of that comes from how the measured ones are defined. Changes within a host were good to 28%, and those over 0.1 eV had the right sign in 96% of pairs. Ten phonon energies were 37% too low, largely as they leave out the ions beyond the cell.", "light": "Missed. All 16 energies were too low, by 0.45 eV on average (17%; DD-r²SCAN's missed by 12% and HISS's by 11%) and by up to 1.3 in ZnO, though changes over 0.2 eV within a host all had the right sign. Ten widths in GaN were within 11% on average, but their order was unreliable.", "cross_sections": "Missed badly. 30 of 44 got a value. The 16 that release under three times their relaxation energy were off by a median factor of 10, and by up to 10⁵. The other 14 were off by a median factor of about 6,000, and by up to 10¹⁰ or more, nearly all too low, as were all 7 at attractive centres.", "barriers": "Missed. The cross-sections' own had a value for only 11, which missed by 0.02 eV on average, or as much as their size. Of the 16 classical barriers on the curves, 8 were under 0.1 eV, and the rest were 0.12 to 2.3 eV. So a high barrier or a small cross-section here doesn't show that the real capture is slow."}, "known_error": "A random sample, of 69 levels of 25 defects, was repeated in HSE06 in a cell about twice as large, at one k-point. In gaps over 2 eV the levels moved by 0.3% of the gap on average, the relaxation energies by 1.5% of their mean and the barriers by 5% of theirs. In narrower gaps those were 1.3%, 7% and 27%, the last mostly in a few cases. Cross-sections typically moved under twofold, but at worst by over 10⁵ (in Ge). By the later, fuller set of those repeats, about one in nine distances between the minima, and one in seven Huang–Rhys factors, moved by 10% or more. Searching 26 crossings in all coordinates changed their barriers by about 20% of their mean, and lowered 5 by over 0.1 eV. In a small cell, VASP's HSE06 repeated 172 sums of the two relaxation energies to 0.3% of their mean in the wider gaps, and to 0.5% in the narrower. In one more it ended in another electronic state, and was 55% higher. A barrier that rests on an extended curve is rough. Searching 47 defects again, with three times the random moves, found a state that was over 0.1 eV lower at 5 of their 154 stable charges (3%), all in oxides.", "definitions": "Q is the mass-weighted distance along the straight line from the higher charge's minimum (x = 0) to the lower's (x = 1). A charge's relaxation energy is its energy at the other's structure above its own minimum. Its phonon energy is from the cell's curvature along Q about that minimum, and its Huang–Rhys factor counts the phonons in its relaxation. A barrier on the curves is the least classical energy at which the two states meet, with the carrier at its band's edge. Tunnelling or a crossing off the line can make a real activation energy far lower, and a repulsive centre's field adds to it. Marcus's is (released − λ)²/4λ, for the mean relaxation energy λ, where the two are within twofold. A capture is inverted if it releases more than the final charge's relaxation energy. Light's energies are vertical ones, between the level and that band's edge. They're given where they lie in the gap and both charges keep the carrier on the defect, and don't show that it glows. A width is at half height, for a Gaussian. It takes one vibration along the line for all those in the cell, and so is narrower than they would give wherever soft and stiff ones both take part. A cross-section is for direct capture by many phonons alone, into one final structure, and is the coefficient over √(3kT/m), with the density-of-states mass. It leaves out capture through excited or hydrogen-like states, other vibrations, Auger capture and light, so a real one can be far larger. The carrier is taken to be in its band, though many oxides trap holes by themselves. A host's atom between the sites, with an empty site beside it, has sometimes just swung aside by about 1 Å, with its bonds whole. A small v is a vacancy.", "notes_with_values_in_HSE06_unless_they_name_another_method": ["Some of these results are doubtful; see the notes after them."], "band_gap_eV": {"HSE06": 0.76, "DD-r²SCAN": 0.71, "HISS": 1.08, "r²SCAN": 0.42}, "level_above_valence_band_eV": {"HSE06": 0.66, "DD-r²SCAN": 0.63, "HISS": 0.84, "r²SCAN": 0.45}, "distance_between_the_minima_u½Å": {"HSE06": 2.16, "DD-r²SCAN": 2.0, "HISS": 2.08, "r²SCAN": 1.7}, "longest_move_of_an_atom_Å": {"HSE06": 0.07, "DD-r²SCAN": 0.06, "HISS": 0.07, "r²SCAN": 0.06}, "part_of_each_relaxation_energy_from_ions_beyond_the_cell_eV": 0.01, "states": [{"charge": 1, "net_spin_μB": 1, "structure_in_HSE06": "One Sb lies on a 4-fold site of Ga, with 4 Sb at 2.87 to 2.89 Å.", "relaxation_energy_eV": {"HSE06": 0.06, "DD-r²SCAN": 0.06, "HISS": 0.07, "r²SCAN": 0.04}, "phonon_energy_meV": {"HSE06": 10, "DD-r²SCAN": 10, "HISS": 11, "r²SCAN": 10}, "Huang_Rhys_factor": {"HSE06": 5.9, "DD-r²SCAN": 5.1, "HISS": 6.0, "r²SCAN": 3.9}}, {"charge": 0, "net_spin_μB": 0, "structure_in_HSE06": "One Sb lies on a 4-fold site of Ga, with 4 Sb at 2.89 to 2.93 Å.", "relaxation_energy_eV": {"HSE06": 0.06, "DD-r²SCAN": 0.05, "HISS": 0.07, "r²SCAN": 0.04}, "phonon_energy_meV": {"HSE06": 10, "DD-r²SCAN": 10, "HISS": 11, "r²SCAN": 10}, "Huang_Rhys_factor": {"HSE06": 5.5, "DD-r²SCAN": 4.7, "HISS": 5.7, "r²SCAN": 3.5}}], "electron_capture": {"reaction": "Sb_Ga(+1) + e⁻ → Sb_Ga(0)", "centre": "attractive", "energy_released_eV": {"HSE06": 0.1, "DD-r²SCAN": 0.08, "HISS": 0.24, "r²SCAN": -0.02}, "barrier_on_the_curves_eV": {"HSE06": 0.01, "DD-r²SCAN": 0.01, "HISS": 0.16, "r²SCAN": 0.03}, "Marcus's_barrier_eV": {"HSE06": 0.01, "DD-r²SCAN": 0.0, "HISS": 0.11, "r²SCAN": 0.03}, "emitted_light_eV": {"HISS": 0.18}, "its_width_at_0_K_eV": {"HISS": 0.07}, "absorbed_light_that_frees_the_carrier_eV": {"HSE06": 0.16, "DD-r²SCAN": 0.14, "HISS": 0.31}, "direct_multiphonon_cross_section_at_300_K_cm²": {"HSE06": 3.3e-14, "DD-r²SCAN": 3.3e-14, "HISS": 6.2e-16, "r²SCAN": 7e-16}, "its_range_among_the_hybrids_in_decades": 1.7, "in_HSE06": {"coupling_eV_per_u½Å": 0.017, "coupling_taken_at": "Sb_Ga(0)", "Sommerfeld_factor_at_300_K": 2.4, "coefficient_at_300_K_cm³_per_s": 2.1e-06, "cross_section_cm²": {"150 K": 5.5e-14, "450 K": 2.3e-14}, "its_activation_energy_near_300_K_eV": -0.02}}, "hole_capture": {"reaction": "Sb_Ga(0) + h⁺ → Sb_Ga(+1)", "centre": "neutral", "energy_released_eV": {"HSE06": 0.66, "DD-r²SCAN": 0.63, "HISS": 0.84, "r²SCAN": 0.45}, "barrier_on_the_curves_eV": {"HSE06": 1.26, "DD-r²SCAN": 1.23, "HISS": 2.12, "r²SCAN": 0.68}, "Marcus's_barrier_eV": {"HSE06": 1.5, "DD-r²SCAN": 1.57, "HISS": 2.17, "r²SCAN": 0.98}, "emitted_light_eV": {"HSE06": 0.6, "DD-r²SCAN": 0.57, "HISS": 0.77, "r²SCAN": 0.4}, "its_width_at_0_K_eV": {"HSE06": 0.07, "DD-r²SCAN": 0.06, "HISS": 0.07, "r²SCAN": 0.06}, "absorbed_light_that_frees_the_carrier_eV": {"HSE06": 0.72, "DD-r²SCAN": 0.68, "HISS": 0.9}, "doubts_on_the_cross_section": "In HSE06 the capture releases over three times its relaxation energy, where one vibration gives far too little, and other routes usually take over.", "direct_multiphonon_cross_section_at_300_K_cm²": {"HSE06": "under 1e-24", "DD-r²SCAN": "under 1e-24", "HISS": "under 1e-24", "r²SCAN": "under 1e-24"}, "in_HSE06": {"coupling_eV_per_u½Å": 0.0007, "coupling_taken_at": "Sb_Ga(0)", "Sommerfeld_factor_at_300_K": 1.0}}, "agreement_between_methods": {"the_level_lies": {"in the gap's upper half": "HSE06, DD-r²SCAN and HISS", "outside the gap": "r²SCAN"}, "the_lower_barrier_on_the_curves_is": {"the electron's": "HSE06, DD-r²SCAN, HISS and r²SCAN"}, "the_electron's_capture_is": {"inverted": "HSE06, DD-r²SCAN and HISS", "not inverted": "r²SCAN"}, "the_hole's_capture_is": {"inverted": "HSE06, DD-r²SCAN, HISS and r²SCAN"}, "range_of_λ_among_the_hybrids_as_percent_of_its_mean": 25}, "atoms_in_HSE06": {"orbital_that_takes_the_carrier": "By Löwdin's projections at x = 0.5 and one k-point, which can make like atoms differ, it has 14% on Sb5 (mostly p), 14% on Sb4 (mostly p), 14% on Sb3 (mostly p), 13% on Sb1 (mostly s) and 7% on Sb2 (mostly p), and 12% on the half of the atoms that is furthest from the defect.", "bonds_and_near_distances_that_change_most_Å_from_+1_to_0": ["Sb3–Sb1 2.892 → 2.931", "Sb4–Sb1 2.892 → 2.931", "Sb5–Sb1 2.892 → 2.931", "Sb3–Ga2 2.657 → 2.627", "Sb3–Ga1 2.657 → 2.627", "Ga3–Sb4 2.657 → 2.627"], "columns": "atom | place at x = 0, in Å from the defect's middle | move to x = 1, in Å | moments at x = 0 and 1, in μB | Bader charges likewise", "nearest_atoms": ["Sb1 | 0.00 0.00 0.00 | 0.04 -0.04 0.04 | 0.06 0.00 | 0.12 0.20", "Sb2 | -1.66 1.66 -1.66 | 0.03 -0.03 0.03 | 0.10 0.00 | -0.34 -0.38", "Sb3 | 1.65 -1.65 -1.71 | 0.02 -0.02 -0.07 | 0.15 0.00 | -0.34 -0.41", "Sb4 | 1.65 1.71 1.65 | 0.02 0.07 0.02 | 0.15 0.00 | -0.34 -0.41", "Sb5 | -1.71 -1.65 1.65 | -0.07 -0.02 0.02 | 0.15 0.00 | -0.34 -0.41", "Ga1 | -0.05 -3.11 -3.14 | 0.02 -0.01 -0.01 | 0.01 0.00 | 0.44 0.45", "Ga2 | 3.11 0.05 -3.14 | 0.01 -0.02 -0.01 | 0.01 0.00 | 0.44 0.45", "Ga3 | 3.11 3.14 -0.05 | 0.01 0.01 0.02 | 0.01 0.00 | 0.44 0.45"]}, "curves_in_HSE06": {"columns": "x | Q in u½Å | the cell's energy in eV above its own minimum, of Sb_Ga(+1) | of Sb_Ga(0). Brackets mark a point that the curve leaves out, as one charge's electrons are changing their state there or before it, and a dash one that wasn't obtained.", "points": ["-7.12 | -15.34 | 2.590 | –", "-5.18 | -11.18 | 1.396 | (1.686)", "-3.35 | -7.22 | 0.592 | (0.856)", "-1.58 | -3.41 | 0.135 | 0.319", "0.00 | 0.00 | 0.000 | 0.051", "0.25 | 0.54 | 0.003 | 0.029", "0.50 | 1.08 | 0.014 | 0.013", "0.75 | 1.62 | 0.032 | 0.003", "1.00 | 2.16 | 0.057 | 0.000", "2.65 | 5.71 | 0.408 | 0.150", "4.26 | 9.19 | 1.079 | 0.615", "5.86 | 12.63 | 2.060 | 1.406", "7.54 | 16.25 | 3.419 | 2.597"]}, "host_crystal": {"primitive_cell_Å": ["3.0663 -3.0663 0.0000", "-3.0662 0.0000 -3.0659", "3.0663 3.0663 0.0000"], "supercell_matrix": [[3, 6, 3], [3, 0, 3], [3, 0, -3]], "nearest_image_Å": 18.4, "means_over_directions_in_HSE06": {"optical_permittivity": 13.98, "static_permittivity": 15.2, "mean_longitudinal_optical_phonon_meV": 29}, "masses_of_one_band_and_valley_in_HSE06": {"electron": {"density_of_states": 0.035, "harmonic_mean": 0.035}, "hole": {"density_of_states": 0.45, "harmonic_mean": 0.082}}}, "notes_on_the_results": {"notes_with_values_in_HSE06_unless_they_name_another_method": ["In r²SCAN the level lies outside the gap, so one of the two charges would give up its carrier to a band.", "In this host bonds that should be equal can come out slightly unequal. "]}, "run_times": ["HSE06 relaxation and search for lower electronic states in our DFT code, 3 runs (216 atoms): 40 to 46 s each on one H100.", "HSE06 in our DFT code: both charges' relaxations, the points of both curves, and the searches for lower electronic states (216 atoms): 292 s on one H100.", "HSE06 relaxation of the perfect supercell, and band edges in the primitive cell, in our DFT code (216 atoms): 15 s on one H100.", "HSE06 electron–phonon couplings with the band edges in our DFT code (216 atoms): 261 s on one H100.", "DD-r²SCAN in our DFT code: both charges' relaxations, the points of both curves, and the searches for lower electronic states (216 atoms): 440 s on one H100.", "DD-r²SCAN relaxation of the perfect supercell, and band edges in the primitive cell, in our DFT code (216 atoms): 17 s on one H100.", "HISS in our DFT code: both charges' relaxations, the points of both curves, and the searches for lower electronic states (216 atoms): 328 s on one H100.", "HISS relaxation of the perfect supercell, and band edges in the primitive cell, in our DFT code (216 atoms): 46 s on one H100.", "r²SCAN in our DFT code: both charges' relaxations, the points of both curves, and the searches for lower electronic states (216 atoms): 3,132 s on 32 vCPUs (AMD EPYC 9755).", "r²SCAN relaxation of the perfect supercell, and band edges in the primitive cell, in our DFT code (216 atoms): 69 s on 32 vCPUs (AMD EPYC 9755)."]}